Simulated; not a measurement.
{"formula": "Sr4La2MgRu2O12", "space_group": "P4/nmm", "property": "electric field gradients and quadrupole couplings", "method": {"name": "r²SCAN", "program": "dft", "known_error": "In our tests on 74 crystals, none a known magnet or with a U, 83 quadrupole couplings lay typically 10% from the measured ones, but small ones can be far off, and in four salts with nearly degenerate d orbitals Fe's Mössbauer splittings were mostly 1.6 to 3 times too large."}, "notes": ["The gradients are for atoms at rest. Vzz is the tensor's principal value of largest size. A coupling is the size of eQVzz/h, for the isotope's tabulated quadrupole moment Q (Stone, IAEA, INDC(NDS)-0833, 2021). A site's number counts its element's sites in the structure's order.", "The gradients are those of the magnetic state, whose order, uneven filling of the orbitals or slight distortion can give a site a gradient or an asymmetry that the structure's symmetry forbids. Where it makes a site's atoms differ, the largest is given. An NQR line leaves out the hyperfine field of that order, which would split it.", "The remaining notes are on the crystal's structure and ground state.", "Without a U, r²SCAN can turn an insulating oxide or halide with moments into a metal.", "r²SCAN can give a metal moments that are too large, or that the real one lacks, and can choose the wrong order."], "caution": "The crystal's structure or ground state is in some doubt; see the notes after the results.", "values": {"sites": {"Sr1": {"Vzz_1e21_V_per_m2": -3.34, "asymmetry": 0.01, "isotope": "87Sr", "quadrupole_coupling_size_MHz": 24.6, "highest_NQR_line_MHz": 4.11}, "Sr2": {"Vzz_1e21_V_per_m2": -3.27, "asymmetry": 0.01, "isotope": "87Sr", "quadrupole_coupling_size_MHz": 24.1, "highest_NQR_line_MHz": 4.01}, "Sr3": {"Vzz_1e21_V_per_m2": -7.71, "asymmetry": 0.0, "isotope": "87Sr", "quadrupole_coupling_size_MHz": 56.9, "highest_NQR_line_MHz": 9.48}, "Sr4": {"Vzz_1e21_V_per_m2": -3.28, "asymmetry": 0.01, "isotope": "87Sr", "quadrupole_coupling_size_MHz": 24.2, "highest_NQR_line_MHz": 4.03}, "La1": {"Vzz_1e21_V_per_m2": -6.16, "asymmetry": 0.01, "Vzz_axis": "along c (towards a neighbouring O)", "isotope": "139La", "quadrupole_coupling_size_MHz": 30.7, "highest_NQR_line_MHz": 6.57}, "La2": {"Vzz_1e21_V_per_m2": -17.2, "asymmetry": 0.0, "Vzz_axis": "along c (towards a neighbouring O)", "isotope": "139La", "quadrupole_coupling_size_MHz": 85.7, "highest_NQR_line_MHz": 18.4}, "Mg": {"Vzz_1e21_V_per_m2": 3.15, "asymmetry": 0.0, "isotope": "25Mg", "quadrupole_coupling_size_MHz": 15.2, "highest_NQR_line_MHz": 4.55}, "Ru1": {"Vzz_1e21_V_per_m2": null}, "Ru2": {"Vzz_1e21_V_per_m2": null}, "O1": {"Vzz_1e21_V_per_m2": 6.88, "asymmetry": 0.0, "isotope": "17O", "quadrupole_coupling_size_MHz": 4.26, "highest_NQR_line_MHz": 1.28}, "O2": {"Vzz_1e21_V_per_m2": 6.9, "asymmetry": 0.0, "isotope": "17O", "quadrupole_coupling_size_MHz": 4.27, "highest_NQR_line_MHz": 1.28}, "O3": {"Vzz_1e21_V_per_m2": -3.07, "asymmetry": 0.0, "isotope": "17O", "quadrupole_coupling_size_MHz": 1.9, "highest_NQR_line_MHz": 0.57}, "O4": {"Vzz_1e21_V_per_m2": -4.08, "asymmetry": 0.0, "isotope": "17O", "quadrupole_coupling_size_MHz": 2.52, "highest_NQR_line_MHz": 0.757}, "O5": {"Vzz_1e21_V_per_m2": 6.45, "asymmetry": 0.0, "isotope": "17O", "quadrupole_coupling_size_MHz": 3.99, "highest_NQR_line_MHz": 1.2}, "O6": {"Vzz_1e21_V_per_m2": 6.43, "asymmetry": 0.0, "isotope": "17O", "quadrupole_coupling_size_MHz": 3.98, "highest_NQR_line_MHz": 1.19}, "O7": {"Vzz_1e21_V_per_m2": 9.36, "asymmetry": 0.02, "isotope": "17O", "quadrupole_coupling_size_MHz": 5.79, "highest_NQR_line_MHz": 1.74}, "O8": {"Vzz_1e21_V_per_m2": 9.46, "asymmetry": 0.03, "isotope": "17O", "quadrupole_coupling_size_MHz": 5.85, "highest_NQR_line_MHz": 1.76}, "O9": {"Vzz_1e21_V_per_m2": -3.53, "asymmetry": 0.17, "isotope": "17O", "quadrupole_coupling_size_MHz": 2.18, "highest_NQR_line_MHz": 0.651}}}, "structure": {"origin_choice": 2, "cell": {"a": 3.887, "c": 37.934}, "sites": [["Sr", "2c", 0.25, 0.25, 0.0348], ["Sr", "2c", 0.25, 0.25, 0.1326], ["Sr", "2c", 0.25, 0.25, 0.7012], ["Sr", "2c", 0.25, 0.25, 0.798], ["La", "2c", 0.25, 0.25, 0.3717], ["La", "2c", 0.25, 0.25, 0.4626], ["Mg", "2c", 0.25, 0.25, 0.5832], ["Ru", "2c", 0.25, 0.25, 0.251], ["Ru", "2c", 0.25, 0.25, 0.9164], ["O", "2c", 0.25, 0.25, 0.1969], ["O", "2c", 0.25, 0.25, 0.3057], ["O", "2c", 0.25, 0.25, 0.524], ["O", "2c", 0.25, 0.25, 0.6395], ["O", "2c", 0.25, 0.25, 0.8623], ["O", "2c", 0.25, 0.25, 0.9705], ["O", "4f", 0.75, 0.25, 0.0836], ["O", "4f", 0.75, 0.25, 0.2505], ["O", "4f", 0.75, 0.25, 0.4172]], "relaxed_in": "r²SCAN", "starting_structure": "a calculated one from the Materials Project"}, "ground_state": {"method": "r²SCAN", "program": "dft", "energy_above_hull_meV_per_atom": 35, "magnetic_order": "ferromagnetic", "kind_of_order_is_decided_in_this_method": false}, "notes_on_the_results": {"notes": ["In 10²¹ V/m², Vzz comes out as −2.57 (asymmetry 0.00) at Ru1 and −3.41 (asymmetry 0.00) at Ru2. That isn't given as a value, since it changes much with the k-points.", "At Sr1, Sr2, Sr3, Sr4, Mg, O1, O2, O3, O4, O5, O6, O7, O8 and O9, a coarser mesh of k-points may change the gradient by up to a quarter, or by 0.04 × 10²¹ V/m² where it is small.", "The remaining notes are on the crystal's structure and ground state.", "The crystal's relaxation began in space group C2/m with 42 atoms in the primitive cell, and ended within 0.03 Å of the higher symmetry of space group P4/nmm.", "The magnetic order is undecided, since the lowest states are too close to rank with confidence.", "The ground state leaves out spin–orbit coupling, which is strong on Ru, and can change or remove the moments, and with them the order and any gap."]}, "run_times": {"this_property": ["r²SCAN single point with electric field gradients, 2 runs (42 atoms, spin-polarised): 2.5 min (128 k-points) and 4.6 min (196 k-points) on 16 vCPUs (AMD EPYC)."]}}